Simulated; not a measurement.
{"formula": "Zn2Mo3O8", "space_group": "P6_3mc", "property": "relaxed structure and ground state", "method": {"name": "BLYP", "program": "dft", "in_general": "The crystal is relaxed with density functional theory in a plane-wave PAW code, using BLYP, a GGA functional, with spin. DFT starts from a learned potential's guess (PET-MAD or PET-OMat) where that lies near the starting structure, and from the starting structure too where the guess goes far. A few collinear magnetic orders are tried wherever a moment survives, and the relaxation keeps the starting symmetry unless such an order lowers it. All this is at 0 K, for perfectly ordered crystals, without zero-point energy, spin–orbit coupling, a Hubbard U or long-range dispersion forces."}, "structure": {"cell": {"a": 5.881, "c": 10.16}, "sites": [["Zn", "2b", "1/3", "2/3", 0], ["Zn", "2b", "1/3", "2/3", 0.4305], ["Mo", "6c", 0.1455, 0.8545, 0.6981], ["O", "2a", 0, 0, 0.0588], ["O", "2b", "1/3", "2/3", 0.8036], ["O", "6c", 0.1658, 0.8342, 0.3131], ["O", "6c", 0.4878, 0.5122, 0.5842]], "relaxed_in": "BLYP", "starting_structure": "a measured one from the Crystallography Open Database", "before_relaxation": {"space_group": "P6_3mc", "cell": {"a": 5.784, "c": 9.9}, "sites": [["Zn", "2b", "1/3", "2/3", 0], ["Zn", "2b", "1/3", "2/3", 0.4353], ["Mo", "6c", 0.146, 0.854, 0.6986], ["O", "2a", 0, 0, 0.0567], ["O", "2b", "1/3", "2/3", 0.8034], ["O", "6c", 0.1672, 0.8328, 0.3152], ["O", "6c", 0.4884, 0.5116, 0.5823]]}}, "values": {"volume_Å3_per_atom": 11.7, "density_g_per_cm3": 5.97, "formation_energy_eV_per_atom": -1.897, "band_gap_eV": 1.62, "least_direct_gap_eV": 1.64, "magnetic_order": "none"}, "measured": ["Measured at an unlisted temperature: a = 5.784 Å and c = 9.900 Å (Abe et al., Journal of Solid State Chemistry, 2009; COD 1563740). The relaxed volume is 6.1% larger. In the measured cell, the relaxed fractional coordinates put every atom within 0.05 Å of its measured place."], "notes_on_the_results": {"notes": ["Relaxed Zn₂Mo₃O₈: space group P6_3mc, 26 atoms in the primitive cell, 11.70 Å³ per atom, 5.97 g/cm³", "Neighbours: Zn1 has 4 O (1 at 2.00 and 3 at 2.01 Å) [ZnO₄ tetrahedron, angles 103 to 115°]. Zn2 has 6 O (3 at 2.08 and 3 at 2.22 Å) [ZnO₆ octahedron, angles 76 to 96°]. Mo has 6 O at 1.98 to 2.19 Å and 2 Mo at 2.57 Å [MoO₆ octahedron, uneven bonds, angles 79 to 100°]. O1 has 3 Mo at 2.05 Å. O2 has 1 Zn at 2.00 Å and 3 Mo at 2.19 Å. O3 has 2 Mo at 1.98 Å and 1 Zn at 2.08 Å. O4 has 2 Zn at 2.01 and 2.22 Å and 2 Mo at 2.11 Å. The shortest Zn–Mo distance is 3.32 Å and Zn–Zn 3.47 Å.", "Formation energy: −1.897 eV per atom, from hcp Zn (space group P6_3/mmc), bcc Mo (space group Im-3m) and O₂ molecules.", "Magnetism: no moments survive from a start with parallel spins.", "Band gap (BLYP): 1.62 eV, indirect, from a point near k = (0.33, 0.19, 0) to a point near k = (0.43, 0, 0). At their nearest, the two edges' k-points lie 0.20 Å⁻¹ apart. The least direct gap is 1.64 eV, at a point near k = (0.43, 0, 0). Here k is in the reciprocal axes of the conventional cell."]}, "run_times": {"this_calculation": ["The learned potential PET-MAD, first guess at the structure, which DFT may not use (26 atoms): 13 s on 4 vCPUs (AMD EPYC).", "BLYP single point, 2 runs (26 atoms): 29 s (48 k-points, spin-polarised) and 41 s (196 k-points) on 4 vCPUs.", "BLYP relaxation (26 atoms, 48 k-points, 8 steps): 23 s on 4 vCPUs (AMD EPYC).", "BLYP single point with band energies, 2 runs (26 atoms, 48 k-points): 28 s (bands at 28 k-points) and 41 s (bands at 41 k-points) on 4 vCPUs (AMD EPYC).", "Together these used 12 vCPU-minutes."]}}